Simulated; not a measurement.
{"formula": "CaAl2TeO6", "space_group": "C2/c", "property": "refractive index and optical absorption", "method": {"name": "r²SCAN by independent particles, moved to HSE06's gap, without excitons, local fields, phonons or spin–orbit coupling", "program": "dft", "known_error": "In our tests on 54 crystals with direct gaps over 1.2 eV, it missed the refractive index measured below the gap by 3% on average, while Abbe numbers were about a quarter too high, and absorption near the edge was often only half the measured."}, "notes": ["Local fields, which are strong in a molecule or a molecular ion, would lower the index most along its bonds, and can halve the birefringence. If p, d or f levels of Te form a band edge, spin–orbit coupling mixes them, which can brighten a weak or forbidden transition, though not one that parity forbids, and can shrink the spread between polarisations.", "Coordinates of k are in the reciprocal axes of the conventional cell.", "The remaining notes are on the crystal's structure and ground state.", "The gap in r²SCAN is typically 20 to 30% too narrow, by our tests."], "values": {"refractive_index_at_long_wavelengths": 1.84, "electronic_permittivity": 3.38, "refractive_index_at_589_nm": 1.88, "refractive_index_at_589_nm_by_polarisation": {"along b": 1.82, "at 4° from a": 1.88, "nearly perpendicular to the ab plane": 1.93}, "birefringence_at_long_wavelengths": 0.098, "birefringence_at_589_nm": 0.106, "abbe_number": 31, "onset_of_direct_absorption_at_1_per_μm_eV": 4.54, "onset_above_band_gap_eV": 0.04, "onset_of_direct_absorption_at_10_per_μm_eV": 4.62, "direct_absorption_at_589_nm_per_μm": 0, "efficiency_of_an_ideal_solar_cell_0.5_μm_thick_by_direct_absorption_percent": 0.0}, "structure": {"cell": {"a": 10.32, "b": 9.212, "c": 5.808, "beta": 107.35}, "sites": [["Ca", "4e", 0, 0.1003, 0.25], ["Al", "8f", 0.2136, 0.4103, 0.2397], ["Te", "4e", 0, 0.7153, 0.25], ["O", "8f", 0.1054, 0.1307, 0.6658], ["O", "8f", 0.1179, 0.2586, 0.1002], ["O", "8f", 0.191, 0.458, 0.5154]], "relaxed_in": "r²SCAN", "starting_structure": "a calculated one from the Alexandria database"}, "ground_state": {"method": "r²SCAN", "program": "dft", "energy_above_hull_meV_per_atom": 95, "magnetic_order": "none"}, "notes_on_the_results": {"notes": ["Every transition is moved up by 0.88 eV, which makes the least direct gap 4.54 eV, as in HSE06. The band gap in HSE06 is 4.51 eV, and without phonons nothing is absorbed between the two.", "The transition across r²SCAN's least direct gap, at a point near k = (0, 0.75, 0), is weak: its Kane energy 2|p|²/m is 0.68 eV, as a mean over polarisations. The first transition at that point whose mean Kane energy is 1 eV or more lies 2.53 eV higher. But absorption is strong just above that gap, so the transition across the least direct gap doesn't describe the edge.", "Some polarisation reaches 1 per μm at 4.54 eV, and at 4.63 eV all of them do, a spread of 0.09 eV. The first polarisation lies along a and the last perpendicular to the ab plane, 86° apart.", "Up to 12 eV, the mean ε₂, smoothed by 0.1 eV, has peaks of 1.3 at 4.9 eV, 1.2 at 5.4 eV, 5.2 at 7.5 eV and 3.2 at 10.4 eV.", "The onsets share the error of HSE06's gap. In our tests on crystals other than halides to which it gave 4 to 6 eV, HSE06 missed 14 measured band gaps by 0.4 eV on average, nearly always too narrow, and 28 edges of absorption by as much, either way."]}, "run_times": {"this_property": ["HSE06 single point with band energies (20 atoms, 24 k-points, bands at 5 k-points): 20 s on 16 vCPUs (AMD EPYC).", "r²SCAN single point with independent-particle optics (20 atoms, 60 k-points, 30-point k-mesh for the optics, 136 bands, k·p interpolation between the k-points): 65 s on 4 vCPUs (AMD EPYC).", "r²SCAN single point with independent-particle optics (20 atoms, 60 k-points, 1 k-point for the optics, 44 empty bands): 20 s on 4 vCPUs (AMD EPYC).", "Together these used 11 vCPU-minutes."]}}